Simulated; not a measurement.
{"formula": "Zn4OF6", "space_group": "P6_3mc", "property": "refractive index and optical absorption", "method": {"name": "r²SCAN by independent particles, moved to HSE06's gap, without excitons, local fields, phonons or spin–orbit coupling", "program": "dft", "known_error": "In our tests on 54 crystals with direct gaps over 1.2 eV, it missed the refractive index measured below the gap by 3% on average, while Abbe numbers were about a quarter too high, and absorption near the edge was often only half the measured."}, "notes": ["The remaining notes are on the crystal's structure and ground state.", "The gap of a halide in r²SCAN is typically 25 to 35% too narrow, by our tests."], "structure": {"cell": {"a": 7.05, "c": 5.285}, "sites": [["Zn", "2b", "1/3", "2/3", 0], ["Zn", "6c", 0.1838, 0.8162, 0.479], ["O", "2b", "1/3", "2/3", 0.3518], ["F", "6c", 0.1269, 0.8731, 0.0888], ["F", "6c", 0.4586, 0.5414, 0.7628]], "relaxed_in": "r²SCAN", "starting_structure": "a guess, made by putting other elements into another crystal's structure, and relaxing or resizing it with learned potentials"}, "values": {"refractive_index_at_long_wavelengths": 1.65, "electronic_permittivity": 2.71, "refractive_index_at_589_nm": 1.66, "birefringence_at_long_wavelengths": 0.004, "birefringence_at_589_nm": 0.003, "abbe_number": 56, "onset_of_direct_absorption_at_1_per_μm_eV": 4.49, "onset_above_band_gap_eV": 0.06, "onset_of_direct_absorption_at_10_per_μm_eV": 6.75, "direct_absorption_at_589_nm_per_μm": 0, "efficiency_of_an_ideal_solar_cell_0.5_μm_thick_by_direct_absorption_percent": 0.0}, "ground_state": {"method": "r²SCAN", "program": "dft", "energy_above_hull_meV_per_atom": 94, "magnetic_order": "none"}, "notes_on_the_results": {"notes": ["Every transition is moved up by 1.42 eV, which makes the least direct gap 4.43 eV, as in HSE06. That is also its band gap.", "The transition across r²SCAN's least direct gap, at Γ, is allowed: its Kane energy 2|p|²/m is 1.15 eV, as a mean over polarisations (1.7 across c and 0.00 along c). That is summed over the 2 transitions within about 0.03 eV of the lowest.", "Some polarisation reaches 1 per μm at 4.46 eV, and at 4.99 eV all of them do, a spread of 0.53 eV. By axis, it is first reached at 4.46 eV across c and 4.99 eV along c.", "Up to 11 eV, the mean ε₂, smoothed by 0.1 eV, has a peak of 1.9 at 10.1 eV.", "The onsets share the error of HSE06's gap. In our tests on crystals other than halides to which it gave 4 to 6 eV, HSE06 missed 14 measured band gaps by 0.4 eV on average, nearly always too narrow, and 28 edges of absorption by as much, either way.", "The remaining notes are on the crystal's structure and ground state.", "Another structure of this formula, one built by analogy with a form of Cd₄OF₆, in space group P4_2/nmc, lies 53 meV per atom below the crystal."]}, "run_times": {"this_property": ["HSE06 single point with band energies (22 atoms, 36 k-points, bands at 2 k-points): 31 s on 16 vCPUs (AMD EPYC).", "r²SCAN single point with independent-particle optics (22 atoms, 96 k-points, 151 bands, k·p interpolation between the k-points): 2.4 min on 4 vCPUs (Intel Xeon).", "r²SCAN single point with independent-particle optics (22 atoms, 96 k-points, 1 k-point for the optics, 32 empty bands): 27 s on 4 vCPUs (AMD EPYC).", "Together these used 20 vCPU-minutes."]}}